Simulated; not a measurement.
{"formula": "GdYPt2Ga4", "space_group": "Amm2", "property": "orbital make-up of the electronic states", "method": {"name": "r²SCAN, with Löwdin's projections of the states", "program": "our DFT code", "known_error": "In our tests on 61 crystals, our DFT code and VASP agreed within 0.05 eV on a centre and 1 point on a share nine times in ten, but another choice of orbitals often changes a share by 10 to 60% of itself, and typically moves a centre by 0.1 eV, or by 0.3 for an early metal's d and 0.7 for a metal's p."}, "notes": ["Our DFT code projects the states on free atoms' orbitals, made orthogonal by Löwdin's method, and our own script averages over energy, so counts and shares are approximate.", "A shell's centre is the mean energy of the middle 80% of its filled states, over all its element's atoms, and its marks are the means around their 10% and 90% points. Its count includes its share of the bonds, so a formally empty shell has one too.", "r²SCAN puts Gd's filled 4f states about 3 eV too high, and its empty ones too low.", "Energies are from the Fermi level, and states are counted down to −12 eV, or −17 for Gd 5d, Y 4d, Ga 4s and Ga 4p. A shell may have gaps between its marks, so its centre is a mean and needn't be a level. Weight in a distant band can pull a mark far out, and the centre too.", "Densities of states are of both spins, and are converged to about 5%, except beside narrow peaks and in dips. Those at the Fermi level are averaged over about 0.1 eV, so beside a steep edge they take in its tail.", "The rest of the states lies in shells that aren't named, such as most elements' outer s, or in no orbital, as between the atoms. Most metals' empty p shells aren't projected on, so their neighbours' counts and shares take in part of that weight.", "The d shells of Gd and Y are wide enough to take in part of the neighbours' states, so their weight in the filled states and at the Fermi level can be too high.", "These states are calculated without spin–orbit coupling, which would split Gd 4f and Pt 5d.", "The remaining notes are on the crystal's structure and ground state.", "r²SCAN can choose the wrong magnetic order in a metal."], "caution": "The crystal's structure or ground state is in some doubt; see the notes after the results.", "structure": {"cell": {"a": 6.629, "b": 4.377, "c": 10.184}, "sites": [["Gd", "2a", 0, 0, 0], ["Y", "2b", 0.5, 0, 0.1713], ["Pt", "2a", 0, 0, 0.288], ["Pt", "2b", 0.5, 0, 0.8826], ["Ga", "4c", 0.197, 0, 0.716], ["Ga", "4c", 0.3041, 0, 0.4542]], "relaxed_in": "r²SCAN", "starting_structure": "a calculated one from the Open Quantum Materials Database"}, "values": {"filled_shells": {"Gd 5d": {"electrons_per_atom": 2.2, "centre_eV": -2.79, "lower_mark_eV": -7.2, "upper_mark_eV": -0.3}, "Gd 4f": {"electrons_per_atom": 7.1, "centre_eV": -5.2, "lower_mark_eV": -5.3, "upper_mark_eV": -5.1}, "Y 4d": {"electrons_per_atom": 2.1, "centre_eV": -2.71, "lower_mark_eV": -7.1, "upper_mark_eV": -0.3}, "Pt 5d": {"electrons_per_atom": 8.9, "centre_eV": -3.68, "lower_mark_eV": -5.2, "upper_mark_eV": -2.1}, "Ga 4s": {"electrons_per_atom": 1.1, "centre_eV": -6.8, "lower_mark_eV": -9.3, "upper_mark_eV": -2.1}, "Ga 4p": {"electrons_per_atom": 2.2, "centre_eV": -3.15, "lower_mark_eV": -7.3, "upper_mark_eV": -0.5}}, "states_at_the_fermi_level_per_eV_per_atom": 0.35, "mean_states_per_eV_per_atom_in_ranges_from_the_fermi_level": {"−1.5 to 0 eV": 0.54, "−0.3 to 0 eV": 0.43, "0 to 0.3 eV": 0.28, "0 to 1.5 eV": 0.3}, "shares_at_the_fermi_level_percent": {"Ga 4p": 35, "Gd 5d": 21, "Y 4d": 21, "Pt 5d": 13, "Ga 4s": 3, "Gd 4f": 1, "the rest": 7}, "states_at_the_fermi_level_per_eV_per_atom_of_its_element": {"Gd 5d": 0.57, "Gd 4f": 0.028, "Y 4d": 0.57, "Pt 5d": 0.17, "Ga 4s": 0.024, "Ga 4p": 0.24}}, "ground_state": {"method": "r²SCAN", "program": "our DFT code", "energy_above_hull_meV_per_atom": 1, "magnetic_order": "antiferromagnetic", "kind_of_order_is_decided_in_this_method": false}, "notes_on_the_results": {"notes": ["Within 1.5 eV of the Fermi level the density of states, per eV and atom and averaged over about 0.1 eV, is highest (0.68) at −1.30 eV. It stays above half of that from −1.53 to +0.03 eV, which reaches beyond those 1.5 eV. Within 1.5 eV of the Fermi level it is lowest (0.16) at +0.80 eV.", "The remaining notes are on the crystal's structure and ground state.", "The magnetic order is undecided, since the lowest states are too close to rank with confidence."]}, "run_times": {"this_property": ["Our DFT code, r²SCAN single point with density of states (16 atoms, 175 k-points, 1,300-point k-mesh for the density of states, spin-polarised): 6.4 min on 16 vCPUs (Intel Xeon)."]}}